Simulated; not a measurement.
{"formula": "MgMn2GaO6", "space_group": "P1", "property": "phonon spectrum", "method": {"name": "harmonic phonons by finite displacements in r²SCAN+U", "program": "The DFT code for the forces and phonopy 4.13 for the interpolation, with our own scripts for the force constants and sums", "known_error": "In our tests on crystals that r²SCAN makes magnetic metals, the highest optical frequency at Γ, without any longitudinal shift, was typically 4% from the measured one and at worst 19% (12 crystals), but it gave a stable ferromagnet (hcp Co) a large imaginary mode in two programs."}, "notes": ["The force constants are from frozen waves at 8 distinct wavevectors, on a superlattice that is at least 9 Å across.", "The electrons are smeared by 0.15 eV, which weakens any anomaly that comes from the Fermi surface.", "On a superlattice under 10 Å across the displacements may be off by 5% or more, since it has few of the long waves on which they rest.", "The sums over the modes are given whether or not the crystal survives to each temperature, and leave out anharmonicity, thermal expansion, the electrons' part and the spins' part.", "The k-points can move a metal's low modes far: in our tests a denser mesh raised one by half in one metal, and made a large imaginary one real in another.", "An instability that the Fermi surface causes between the calculated wavevectors could be missed, as could a weak one to a uniform strain.", "The Debye temperature is that of a Debye spectrum with the same mean frequency, and can lie far from the usual one, which rests on the sound waves.", "The dispersion's lines are in the reciprocal axes of the conventional cell, and run from Γ up to the wave that doubles the primitive cell. A point with * is interpolated, which is least sure for the lowest branches, and can make a real mode imaginary. On a superlattice under 10 Å across, a low mode with * can be off by half or more, as one was in our test of HfVGe.", "Wavevectors q are in the reciprocal axes of the conventional cell.", "The remaining notes are on the crystal's structure and ground state.", "r²SCAN+U can choose the wrong magnetic order, or give one to a crystal that really has none."], "caution": "Some of these results are doubtful; see the notes after them.", "values": {"has_imaginary_modes": false, "highest_frequency_cm-1": 676, "optical_frequencies_at_gamma_cm-1": [187, 232, 248, 253, 292, 296, 310, 317, 332, 345, 351, 379, 401, 412, 431, 442, 453, 477, 500, 504, 533, 542, 551, 590, 621, 638, 645], "frequencies_at_zone_boundary_cm-1": {"q = (0, 0, 1/2)": [108, 128, 170, 177, 188, 221, 259, 289, 303, 317, 324, 340, 354, 368, 375, 392, 408, 414, 421, 464, 474, 493, 527, 561, 575, 582, 599, 616, 646, 653], "q = (1/2, 1/2, 0)": [128, 143, 152, 166, 191, 227, 250, 274, 294, 304, 326, 334, 344, 359, 369, 391, 412, 418, 427, 464, 483, 494, 521, 536, 561, 573, 621, 634, 649, 675], "q = (1/2, 1/2, 1/2)": [132, 161, 174, 197, 206, 229, 245, 254, 275, 291, 325, 336, 339, 345, 383, 405, 413, 432, 442, 475, 489, 510, 525, 548, 573, 585, 601, 614, 642, 656], "q = (0, 1/2, 1/2)": [132, 139, 168, 175, 201, 226, 258, 269, 277, 306, 316, 325, 351, 352, 375, 384, 421, 427, 447, 459, 482, 501, 525, 536, 544, 575, 625, 628, 649, 652], "q = (0, 1/2, 0)": [134, 158, 183, 201, 215, 225, 249, 257, 275, 286, 301, 323, 356, 371, 383, 395, 410, 433, 445, 463, 481, 512, 523, 550, 558, 576, 597, 628, 638, 653], "q = (1/2, 0, 0)": [135, 141, 155, 177, 192, 216, 262, 280, 304, 311, 315, 327, 346, 363, 380, 388, 400, 419, 444, 463, 478, 493, 522, 528, 557, 581, 608, 639, 649, 652], "q = (1/2, 0, 1/2)": [142, 156, 182, 192, 204, 222, 239, 261, 276, 297, 302, 322, 350, 368, 387, 392, 400, 435, 455, 465, 494, 514, 537, 557, 560, 564, 591, 614, 645, 661]}, "dispersion_cm-1": {"(ζ, 0, 0)": {"ζ = 0": [0, 0, 0, 187, 232, 248, 253, 292, 296, 310, 317, 332, 345, 351, 379, 401, 412, 431, 442, 453, 477, 500, 504, 533, 542, 551, 590, 621, 638, 645], "ζ = 1/4*": [72, 88, 150, 176, 206, 227, 249, 284, 301, 312, 321, 332, 350, 366, 383, 393, 406, 428, 436, 449, 481, 499, 516, 532, 553, 567, 589, 624, 646, 652], "ζ = 1/2": [135, 141, 155, 177, 192, 216, 262, 280, 304, 311, 315, 327, 346, 363, 380, 388, 400, 419, 444, 463, 478, 493, 522, 528, 557, 581, 608, 639, 649, 652]}, "(0, ζ, 0)": {"ζ = 0": [0, 0, 0, 187, 232, 248, 253, 292, 296, 310, 317, 332, 345, 351, 379, 401, 412, 431, 442, 453, 477, 500, 504, 533, 542, 551, 590, 621, 638, 645], "ζ = 1/4*": [86, 99, 141, 190, 205, 224, 255, 275, 294, 302, 316, 336, 349, 367, 386, 401, 407, 426, 445, 460, 479, 505, 517, 526, 555, 577, 589, 620, 634, 654], "ζ = 1/2": [134, 158, 183, 201, 215, 225, 249, 257, 275, 286, 301, 323, 356, 371, 383, 395, 410, 433, 445, 463, 481, 512, 523, 550, 558, 576, 597, 628, 638, 653]}, "(0, 0, ζ)": {"ζ = 0": [0, 0, 0, 187, 232, 248, 253, 292, 296, 310, 317, 332, 345, 351, 379, 401, 412, 431, 442, 453, 477, 500, 504, 533, 542, 551, 590, 621, 638, 645], "ζ = 1/4*": [64, 81, 135, 195, 203, 223, 254, 292, 298, 311, 323, 343, 353, 364, 383, 390, 401, 427, 439, 455, 475, 498, 520, 541, 554, 573, 595, 615, 629, 661], "ζ = 1/2": [108, 128, 170, 177, 188, 221, 259, 289, 303, 317, 324, 340, 354, 368, 375, 392, 408, 414, 421, 464, 474, 493, 527, 561, 575, 582, 599, 616, 646, 653]}}, "density_of_states": {"bin_width_cm-1": 40, "percent_of_modes": [0, 1, 2, 5, 8, 6, 7, 9, 9, 9, 8, 6, 7, 7, 6, 6, 6]}, "mean_frequency_cm-1": 391, "mean_frequency_by_element_cm-1": {"Mg": 332, "Mn": 307, "Ga": 229, "O": 455}, "debye_temperature_of_the_mean_frequency_K": 749, "widest_gap_cm-1": 0, "zero_point_energy_meV_per_atom": 72.7, "vibrational_free_energy_meV_per_atom": {"50 K": 73, "100 K": 72, "200 K": 66, "298 K": 54, "600 K": -19, "1000 K": -171}, "vibrational_entropy_J_per_K_mol_atoms": {"50 K": 0.4, "100 K": 2.4, "200 K": 8.9, "298 K": 15.3, "600 K": 30.1, "1000 K": 42.1}, "isochoric_heat_capacity_J_per_K_mol_atoms": {"50 K": 1.2, "100 K": 5.3, "200 K": 13.8, "298 K": 18.4, "600 K": 23.0, "1000 K": 24.2}, "isochoric_specific_heat_at_298_K_J_per_g_K": 0.614, "mean_on_site_force_constant_N_per_m": {"Mg": 175, "Mn": 363, "Ga": 265, "O": 213}, "rms_displacement_along_one_axis_at_298_K_Å": {"Mg": 0.071, "Mn": 0.057, "Ga": 0.062, "O": 0.07}, "rms_displacement_along_one_axis_at_0_K_Å": {"Mg": 0.049, "Mn": 0.035, "Ga": 0.036, "O": 0.052}, "rms_displacement_by_axis_at_298_K_Å": {"Mg": {"a": 0.068, "b": 0.067, "c": 0.07}, "Mn": {"a": 0.055, "b": 0.056, "c": 0.057}, "Ga": {"a": 0.06, "b": 0.062, "c": 0.063}, "O": {"a": 0.068, "b": 0.067, "c": 0.071}}}, "structure": {"cell": {"a": 4.923, "b": 5.014, "c": 5.272, "alpha": 63.24, "beta": 89.88, "gamma": 61.14}, "sites": [["Mg", "1a", 0, 0, 0], ["Mn", "1a", 0.2094, 0.579, 0.617], ["Mn", "1a", 0.7154, 0.5667, 0.1311], ["Ga", "1a", 0.5073, 0.9841, 0.5192], ["O", "1a", 0.1256, 0.0507, 0.3478], ["O", "1a", 0.3115, 0.1129, 0.8124], ["O", "1a", 0.43, 0.4586, 0.34], ["O", "1a", 0.5849, 0.4854, 0.8321], ["O", "1a", 0.8154, 0.7589, 0.3386], ["O", "1a", 0.9238, 0.7484, 0.8286]], "relaxed_in": "r²SCAN+U (U = 1.7 eV on Mn)", "starting_structure": "a calculated one from the Alexandria database"}, "ground_state": {"method": "r²SCAN+U", "program": "dft", "energy_above_hull_meV_per_atom": 44, "magnetic_order": "ferromagnetic", "kind_of_order_is_decided_in_this_method": false}, "notes_on_the_results": {"notes": ["The zone's boundary is listed only where a wave doubles the cell. The softest mode there has 45% of its kinetic energy on Ga, 30% on O and 25% on Mn, and moves the atoms mostly along b. Ga moves furthest.", "The spectrum has no gap wider than 6 cm⁻¹.", "It's calculated as a metal, without LO–TO splitting, so if the real crystal has a gap, the top of each band of modes may be too low.", "The forces are those of its calculated ferromagnetic order at 0 K.", "The remaining notes are on the crystal's structure and ground state.", "The gap depends on the magnetic order: on the k-points of the final runs in r²SCAN+U, an order with opposed spins at +5.9 meV per Mn has a gap of about 0.5 eV, where the given order has none.", "The crystal comes out as a metal with its U, which suits insulators: a U favours moments, and an order of charges or orbitals that would open a gap can be missed."]}, "run_times": {"this_property": ["r²SCAN+U single point, 280 runs (spin-polarised): from 35 s (10 atoms, 768 k-points) to 3.4 min (20 atoms, 384 k-points) on 16 vCPUs, summing to 8.5 h.", "phonopy, phonon spectrum and thermal properties from given force constants (10 atoms): 2 s on 4 vCPUs (AMD EPYC).", "phonopy, phonon density of states from given force constants (10 atoms): 2 s on 4 vCPUs (AMD EPYC).", "phonopy, phonon dispersion from given force constants (10 atoms): 1 s on 4 vCPUs (AMD EPYC).", "Together these used 136 vCPU-hours."]}}